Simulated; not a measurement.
{"what": "The least recoil energy that knocks Mo off a surface, as in sputtering and in the ion step of plasma atomic layer etching", "surface": "a monolayer of MoS₂, then modified (S replaced by O: 1 in the cell, or 0.7 per nm²)", "kick": "It's given to the Mo atom, along the outward normal.", "series": "Other records change the material, its ending, the modifier, its coverage, the kicked atoms or the angle.", "method": "Born–Oppenheimer molecular dynamics in plane-wave PAW DFT, with r²SCAN in VASP, a cutoff of 400 eV and no dipole correction. It has Γ alone, Gaussian smearing of 0.08 eV, whose free energy it follows, and the PAW files Mo, O and S.", "search": "The kicked atoms are given one common velocity, and the rest start still, at 0 K. Velocity Verlet moves them on VASP's forces, with no thermostat and a time step that keeps each move under about 0.1 Å. As bonds stretch, the electrons are solved again from spin-polarised starts, and a lower state is taken. A trial near the threshold then goes back to about where that state became the lower. The energy that it still gains is added to the outward motion of the kicked atoms and their ligands. A trial ends once the leading atom has turned back, or has come clear, with whatever it carries, by 2.5 Å more than the covalent radii's sum and at least 4 Å, or by 0.8 Å less once it's over the whole slab and pulled by under 0.2 eV/Å. One that does neither in 1.6 ps or 700 steps, or that nears the slab's next image, counts as not leaving. One that is clear counts as leaving if it has energy to spare. That is its kinetic energy along the normal, less the binding that remains and the numerical drift of the total energy, of which a hot molecule, or one with atoms that weren't kicked, is charged only its rise's share. The binding comes from the slab and the fragment calculated apart, each neutral and as it stands. Kicks are tried until one that takes it off and one that doesn't lie within 6%. That assumes that a stronger kick never does less, which can fail where the atom runs into others or can take them with it. Where that seemed likely, a weaker kick was tried too.", "limits": "This is one site and one direction, and counts only the first flight. What leaves is taken to be neutral, and the electrons stay in their lowest state that was found. Their total spin is free to change, which a real flight may be too quick for, and would then cost more. There are no vibrations, which would spread the threshold, and no spin–orbit coupling, which would lower it for a heavy open-shell atom. It isn't the ion energy at which sputtering begins, since an ion passes on only part of its energy, and that has to be turned outwards.", "check_against_measurements": "Three thresholds in r²SCAN were checked against electron-beam damage. A threshold's largest part is the energy to free an atom, which was checked by 24 elements' cohesive energies, without zero-point or spin–orbit terms. In r²SCAN those are a mean of 0.36 eV (6%) off, and the differences between elements 0.51 eV (25%), of which 94% have the right sign. The three thresholds meet the marks that were set beforehand, and those differences miss theirs, of 20%. Neither check has a surface of this sort, so it's unchecked.", "slab": "Mo₁₆OS₃₁, over 140 Å². The sheet has the bulk crystal's lattice, and hangs free. The modified layer is the lowest, in r²SCAN+rVV10 in our DFT code, of those that learned potentials proposed after 9,040 trial structures. A plasma leaves a layer that is less ordered, and often thicker. Its lattice is r²SCAN+rVV10's, from our DFT code. Its free atoms were relaxed in r²SCAN in VASP, to a largest force of 0.04 eV/Å.", "threshold_in_r²SCAN": {"eV": 21.8, "between_eV": [21.26, 22.43], "found": "as the middle of those two kicks, to within 2.7%", "the_Mo_leaves_just_above_it_as": "Mo", "ratio_to_the_frozen_removal_energy": 1.59}, "the_kicked_atoms": {"about": "In r²SCAN, before the kick. Bonds are judged by distance, up to 1.25 times the covalent radii's sum, but none is counted between a compound's cations, and only one for an H on a non-metal. Bader's charges scatter by about 0.1 e between like atoms.", "kicked_mass_Da": 96.0, "depth_of_the_Mo_under_the_highest_atom_Å": 1.63, "bonds_to_the_rest_Å": {"Mo–S": [2.4, 2.4, 2.41, 2.41, 2.41], "Mo–O": [2.07]}, "in_the_way": "Going straight, a kicked Mo would pass 1.80 Å from S 34. They're 2.41 Å apart at rest, and their covalent radii sum to 2.59. So it probably has to squeeze past, and the threshold may not be a measure of its bonds alone.", "Bader_charges_e": {"the_kicked_Mo": 1.25, "mean_of_the_atoms_that_hold_it": {"O": -0.94, "S": -0.56}}, "the_slab's_gap_on_these_k_points_eV": 2.17}, "frozen_removal_energy": {"about": "The energy to take the kicked atoms far away with every atom frozen, theirs and the slab's, as single points on the r²SCAN structure. The slab and the free atoms are each neutral, and each the lowest that a few starting spins led to. The other methods start from r²SCAN's electronic states, and only rVV10 has long-range dispersion. Nothing relaxes, so it's more than a desorption energy.", "eV": {"r²SCAN": 13.77, "r²SCAN+rVV10": 14.1, "PBEsol": 15.27, "RPBE": 13.09, "HSE06": 13.95}, "the_methods": "agree that it costs energy", "spread_eV": 2.18, "spread_%_of_r²SCAN's": 15.8, "moments_in_r²SCAN_μB": {"free Mo": 6, "the slab that is left": 2.0}}, "trials_in_r²SCAN": [{"kick_eV": 19.58, "outcome": "the Mo turned back", "after_fs": 234, "steps_calculated": 101, "highest_rise_Å": 4.4, "drift_of_the_total_energy_%_of_the_kick": -0.3}, {"kick_eV": 21.26, "outcome": "the Mo turned back", "after_fs": 557, "steps_calculated": 263, "highest_rise_Å": 6.24, "gained_by_changes_of_spin_state_eV": 0.22, "drift_of_the_total_energy_%_of_the_kick": -0.2}, {"kick_eV": 22.43, "outcome": "Mo leaves", "after_fs": 175, "steps_calculated": 78, "highest_rise_Å": 5.69, "kinetic_energy_along_the_normal_eV": 1.51, "binding_that_remains_eV": 0.18, "spare_eV": 1.4, "gained_by_changes_of_spin_state_eV": 0.19, "drift_of_the_total_energy_%_of_the_kick": -0.3}, {"kick_eV": 24.47, "outcome": "Mo leaves", "after_fs": 150, "steps_calculated": 72, "highest_rise_Å": 5.93, "kinetic_energy_along_the_normal_eV": 3.86, "binding_that_remains_eV": 0.15, "spare_eV": 3.87, "gained_by_changes_of_spin_state_eV": 0.41, "drift_of_the_total_energy_%_of_the_kick": -0.6}], "least_energy_of_a_particle_that_could_give_the_kick": {"about": "By the kinematics of one elastic head-on collision, from the r²SCAN threshold. They hold only for one direct hit from behind the atom, as by an electron that has crossed a thin foil, and aren't thresholds for a plasma's ions.", "an_ion_eV": {"He": 142.0, "Ne": 38.0, "Ar": 26.3, "Kr": 21.9, "Xe": 22.4}, "an_electron_keV": 601.0}, "tests_of_the_method": {"The frozen removal energy in r²SCAN on a shifted 2×2 mesh": {"eV": 13.54, "difference_eV": -0.22, "difference_%": -1.6}}, "structure": {"about": "In Å, with atoms counted from 0.", "cell": [[12.693, 0.0, 0.0], [-6.346, 10.992, 0.0], [0.0, 0.0, 17.1]], "symbols": ["S", "S", "S", "S", "S", "S", "S", "S", "S", "S", "S", "S", "S", "S", "S", "S", "Mo", "Mo", "Mo", "Mo", "Mo", "Mo", "Mo", "Mo", "Mo", "Mo", "Mo", "Mo", "Mo", "Mo", "Mo", "Mo", "S", "S", "S", "S", "S", "S", "S", "S", "S", "S", "S", "S", "S", "S", "S", "O"], "positions": [[1.587, 0.917, 1.861], [-0.01, 3.658, 2.002], [-1.595, 6.409, 2.03], [-3.185, 9.157, 2.002], [4.758, 0.93, 2.002], [3.184, 3.657, 2.002], [1.587, 6.409, 2.017], [-0.004, 9.164, 2.017], [7.933, 0.927, 2.03], [6.348, 3.667, 2.031], [4.769, 6.409, 2.03], [3.178, 9.164, 2.017], [11.108, 0.931, 2.002], [9.519, 3.667, 2.031], [7.933, 6.413, 2.031], [6.359, 9.157, 2.002], [0.063, 1.798, 3.511], [-1.582, 4.569, 3.584], [-3.182, 7.34, 3.584], [-4.76, 10.15, 3.511], [3.111, 1.798, 3.511], [1.587, 4.562, 3.56], [-0.004, 7.328, 3.575], [-1.604, 10.088, 3.561], [6.333, 1.836, 3.584], [4.755, 4.569, 3.584], [3.177, 7.328, 3.575], [1.587, 10.082, 3.575], [9.533, 1.836, 3.584], [7.933, 4.582, 3.591], [6.355, 7.34, 3.584], [4.777, 10.088, 3.561], [0.031, 3.601, 5.114], [-1.586, 6.414, 5.137], [-3.214, 9.22, 5.114], [4.689, 0.923, 5.114], [3.143, 3.601, 5.114], [1.587, 6.397, 5.122], [-0.014, 9.17, 5.123], [7.933, 0.917, 5.137], [6.338, 3.661, 5.145], [4.759, 6.414, 5.137], [3.188, 9.17, 5.123], [11.177, 0.924, 5.114], [9.528, 3.661, 5.145], [7.933, 6.423, 5.145], [6.387, 9.22, 5.114], [1.587, 0.917, 4.603]], "held_atoms": [], "kicked_atoms": [19], "direction_of_the_kick": [0, 0, 1], "moves_of_over_0.2_Å_by_the_end_of_the_trial_at_22.43_eV": {"S 0": [0.01, 0.2, 0.2], "S 2": [-0.25, 0.15, 0.35], "S 3": [-0.27, 0.06, 0.6], "S 4": [-0.04, -0.26, 0.29], "S 7": [-0.19, 0.03, 0.33], "S 10": [0.24, 0.15, 0.34], "S 11": [0.18, 0.03, 0.32], "S 12": [0.05, -0.27, 0.28], "S 14": [0.0, 0.17, 0.45], "S 15": [0.26, 0.06, 0.56], "Mo 16": [0.09, -0.06, 0.27], "Mo 18": [-0.15, 0.03, 0.59], "Mo 19": [0.03, 0.51, 5.7], "Mo 20": [-0.08, -0.06, 0.27], "Mo 23": [-0.08, 0.0, 0.54], "Mo 30": [0.14, 0.01, 0.58], "Mo 31": [0.07, -0.01, 0.52], "S 33": [0.09, -0.08, 0.25], "S 34": [-0.35, 0.25, 0.05], "S 35": [0.1, 0.11, 0.28], "S 38": [0.08, -0.11, 0.24], "S 41": [-0.09, -0.08, 0.25], "S 42": [-0.08, -0.11, 0.24], "S 43": [-0.1, 0.1, 0.27], "S 45": [0.0, -0.27, 0.53], "S 46": [0.34, 0.2, 0.0], "O 47": [0.0, 0.37, 0.14]}}, "run_times": ["r²SCAN relaxation in VASP (48 atoms): 504 s on 16 vCPUs (Intel Xeon).", "single point in VASP (r²SCAN), 6 runs (47 to 48 atoms): 93 to 843 s each on 16 vCPUs (AMD EPYC, Intel Xeon).", "single points of a free atom or molecule in VASP, in several spin states (r²SCAN) (1 atoms): 260 s on 16 vCPUs (AMD EPYC).", "a leg of a r²SCAN trajectory in VASP, 18 runs (48 atoms): 748 to 5,259 s each on 16 vCPUs (AMD EPYC, Intel Xeon).", "single points in VASP (r²SCAN, r²SCAN+rVV10, PBEsol, RPBE), 2 runs (47 to 48 atoms): 86 to 413 s each on 16 vCPUs (AMD EPYC, Intel Xeon).", "single points of a free atom or molecule in VASP, in several spin states (r²SCAN, r²SCAN+rVV10, PBEsol, RPBE) (1 atoms): 277 s on 16 vCPUs (AMD EPYC).", "r²SCAN single point in VASP, with Bader's charges by critic2 (48 atoms): 88 s on 16 vCPUs (AMD EPYC).", "single points in VASP (r²SCAN, HSE06), 2 runs (47 to 48 atoms): 284 to 796 s each on 16 vCPUs (AMD EPYC).", "single points of a free atom or molecule in VASP, in several spin states (r²SCAN, HSE06) (1 atoms): 234 s on 16 vCPUs (AMD EPYC)."]}